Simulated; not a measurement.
{"formula": "Mn2NbGa", "space_group": "P4/mmm", "property": "electric field gradients and quadrupole couplings", "method": {"name": "r²SCAN", "program": "dft", "known_error": "In our tests on 74 crystals, none a known magnet or with a U, 83 quadrupole couplings lay typically 10% from the measured ones, but small ones can be far off, and in four salts with nearly degenerate d orbitals Fe's Mössbauer splittings were mostly 1.6 to 3 times too large."}, "notes": ["The gradients are for atoms at rest. Vzz is the tensor's principal value of largest size. A coupling is the size of eQVzz/h, for the isotope's tabulated quadrupole moment Q (Stone, IAEA, INDC(NDS)-0833, 2021).", "The gradients are those of the magnetic state, whose order, uneven filling of the orbitals or slight distortion can give a site a gradient or an asymmetry that the structure's symmetry forbids. Where it makes a site's atoms differ, the largest is given. An NQR line leaves out the hyperfine field of that order, which would split it.", "The remaining notes are on the crystal's structure and ground state.", "r²SCAN can give a metal moments that are too large, or that the real one lacks, and can choose the wrong order.", "r²SCAN's large moments on Mn made several metals' volumes over 5% too large in our tests."], "caution": "Some of these results are doubtful; see the notes after them.", "values": {"sites": {"Mn": {"Vzz_1e21_V_per_m2": -1.66, "asymmetry": 0.0, "isotope": "55Mn", "quadrupole_coupling_size_MHz": 13.2, "highest_NQR_line_MHz": 3.97}, "Nb": {"Vzz_1e21_V_per_m2": 4.3, "asymmetry": 0.0, "isotope": "93Nb", "quadrupole_coupling_size_MHz": 33.3, "highest_NQR_line_MHz": 5.55}, "Ga": {"Vzz_1e21_V_per_m2": -7.66, "asymmetry": 0.0, "Vzz_axis": "along c (towards a neighbouring Nb)", "isotope": "69Ga", "quadrupole_coupling_size_MHz": 31.7, "highest_NQR_line_MHz": 15.8}}}, "structure": {"cell": {"a": 3.289, "c": 5.616}, "sites": [["Mn", "2g", 0, 0, 0.255], ["Nb", "1c", 0.5, 0.5, 0], ["Ga", "1d", 0.5, 0.5, 0.5]], "relaxed_in": "r²SCAN", "starting_structure": "a calculated one from the Alexandria database"}, "ground_state": {"method": "r²SCAN", "program": "dft", "energy_above_hull_meV_per_atom": 84, "magnetic_order": "antiferromagnetic"}, "notes_on_the_results": {"notes": ["By Löwdin's projections, Ga's p orbital along the axis of Vzz holds 1.03 electrons, and the two across it 0.86 each on average. These counts move charge from anions to cations, so they compare only between sites with like neighbours, and to about 0.03 electron. In our tests an imbalance of under 0.2 electron followed the gradient poorly.", "At Mn and Nb, a coarser mesh of k-points may change the gradient by up to a quarter, or by 0.04 × 10²¹ V/m² where it is small.", "The remaining notes are on the crystal's structure and ground state.", "Another structure of this formula, one from the Materials Project in space group Fm-3m, lies 33 meV per atom below the crystal."]}, "run_times": {"this_property": ["r²SCAN single point with electric field gradients, 2 runs (8 atoms, spin-polarised): 16 s (1,536 k-points) and 36 s (3,240 k-points) on 16 vCPUs (Intel Xeon).", "r²SCAN single point (8 atoms, 726 k-points, spin-polarised): 42 s on 4 vCPUs (Intel Xeon).", "Together these used 17 vCPU-minutes."]}}